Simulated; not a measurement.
{"fragment": "O3", "formula": "O3", "covered_by": "hfac*, 2 in the cell, or 1.3 a nm²", "abbreviations": {"hfac": "hexafluoroacetylacetonate, C5HO2F6"}, "face": "Rh(111)", "about": "Part of a network of reactions for the thermal atomic layer deposition of Rh on itself. The slab was cut from the crystal at rev-vdW-DF2's lattice (a = 3.811 Å), and is 6.6 Å thick, with its lowest 50% of atoms held. In rev-vdW-DF2's tests of this slab with Cl, CO and an adatom, a finer k-mesh than the energies' moved an energy of adsorption by up to 0.01 eV (0.6%), a wider cell (where the site was the same) by 0.04 eV (2.1%), and more held layers by 0.06 eV (3.0%), where the percentages are of those energies' mean size. The clean slab has no moment in rev-vdW-DF2, but r²SCAN+rVV10 has a magnetic state that is 3 meV an atom lower, which isn't used.", "method": "Plane-wave PAW DFT in our DFT code. rev-vdW-DF2 made the structures and vibrations, from starts that learned potentials proposed, and r²SCAN+rVV10, optB88-vdW and RPBE are single points on those structures. optB88-vdW is close kin to rev-vdW-DF2, so their agreement shows little. RPBE has no dispersion, so it binds large fragments too weakly, to the slab and to each other. A star marks what is adsorbed. Energies are electronic, with no zero-point energy unless they say so. PET-MAD ran with D3 dispersion. The slab is Rh100, with its lowest 50 atoms held, in a cell of 1.57 nm² by 27.5 Å, with a dipole correction. Its k-mesh is 2×2 shifted for structures and 3×3 for energies, which are extrapolated from a Gaussian smearing of 0.2 eV. Each energy had a search for lower electronic states. rev-vdW-DF2's also tested for a magnet, and the other methods have spin only where it found one. In a bond or a structure the slab's atoms are marked (s) and the layer's (l), and z is from the slab's highest atom under the layer alone. Atoms count as bonded within 1.22 times the sum of their covalent radii plus 0.1 Å, and hollows of different stacking aren't told apart. The layer's copies are spectators, and whatever the equation names is added to them. Every structure has that same count, which stay whole on the slab but are arranged anew, and its energy is taken against the layer alone, as its own search arranged it, which needn't be the lowest way. What is added can squeeze the spectators into the rest of a small cell, which can cost more than on a wide face at this coverage. Only a metal atom that is added, bare or in a complex, may bond to spectators, and not if one of its ligands is their like. Any other bond to one counts as another species, and so as another step. Whether such a layer would form, or last at a process's temperature, isn't tested here.", "the_layer_alone_in_rev-vdW-DF2": {"copies_by_their_bonds": {"C to 1 Rh (×3); O to 1 Rh; O to 2 Rh": 2}}, "known_errors": ["Against 9 binding energies of H, O and small molecules on Ru, Rh and Ir, derived from measurements, the mean absolute error was 0.33 eV (29% of the mean size) in rev-vdW-DF2, 0.49 (43%) in r²SCAN+rVV10, 0.33 (29%) in optB88-vdW and 0.29 (25%) in RPBE. In rev-vdW-DF2, all of them were too strong. RPBE's error is mostly that of NH₃ and two alkanes, which it binds too weakly or not at all. In rev-vdW-DF2, 7 differences between them of over 0.2 eV (0.61 on average) were 25% off, and 100% had the right sign. So rev-vdW-DF2 missed our pass mark (0.2 eV and 25%, with differences under 50% off and 85% right in sign). Trends between faces are barely tested. No measured case had a halogen, a precursor or a large ligand, or was on Mo or a compound.", "That check is of clean faces. Among spectators only two values were checked, water's binding among O on Ru and CO's barrier to burning among O on Rh (with 0.44 of a layer, against the measured 0.5), and the mean absolute error was 0.18 eV (20% of the mean size) in rev-vdW-DF2, 0.33 (37%) in r²SCAN+rVV10, 0.18 (21%) in optB88-vdW and 0.27 (30%) in RPBE. These are too few for a pass.", "A lower arrangement may exist. A fragment that is no step's reactant has seldom had such a start.", "Of 161 random states and tops on covered faces, a search twice as long from another seed found one lower by over 0.1 eV for 29 (18%), by 1.12 eV at most, and only a higher one for 25. It found one for 1 of the 2 that had none.", "In 14 random cases with no spin in the narrower cells, VASP's r²SCAN+rVV10 gave the saddles' heights over their two ends within 0.008 eV of this program's on average (1.0% of their mean size), and 0.04 eV at worst."], "search": "The learned potential PET-MAD relaxed 56 starts, and then 32 changes to the lowest. The starts brought the free molecule down onto the layer or into a hole in it, or took its poses from the clean face, so a lower form may lie behind a barrier. Some were set aside, as it broke up (27 starts). Another learned potential relaxed the lowest again. DFT relaxed 5 of the proposed structures.", "outcome": "No minimum was found in which it and the layer both stay whole, with no bond between them that would count as another species. In rev-vdW-DF2 the lowest of the starts that broke gave O2* + O*.", "run_times": ["a search for a fragment's layers with the learned potential PET-MAD (184 atoms): 4,902 s on 16 vCPUs (AMD EPYC).", "anneals by molecular dynamics, and relaxations with a learned potential, and not DFT (128 atoms): 99 s on one shared H100.", "relaxations with a learned potential, and not DFT, 2 runs (128 to 131 atoms): 2 to 3 s each on one shared H100.", "rev-vdW-DF2 relaxation of a slab in our DFT code, 13 runs (128 to 131 atoms): 282 to 3,464 s each on 16 vCPUs (AMD EPYC, Intel Xeon).", "rev-vdW-DF2 single point on a slab in our DFT code, with a search for lower electronic states, 4 runs (128 atoms): 104 to 2,424 s each on 16 vCPUs (AMD EPYC, Intel Xeon).", "a search for a fragment's poses with the learned potential PET-MAD (103 atoms): 1,157 s on 16 vCPUs (AMD EPYC).", "a search for a fragment's poses among spectators with the learned potential PET-MAD (131 atoms): 1,198 s on 16 vCPUs (Intel Xeon).", "r²SCAN+rVV10 single point on a slab in our DFT code, with a search for lower electronic states, 3 runs (128 to 131 atoms): 606 to 762 s each on 16 vCPUs (AMD EPYC, Intel Xeon).", "optB88-vdW single point on a slab in our DFT code, with a search for lower electronic states, 3 runs (128 to 131 atoms): 187 to 548 s each on 16 vCPUs (AMD EPYC, Intel Xeon).", "RPBE single point on a slab in our DFT code, with a search for lower electronic states, 3 runs (128 to 131 atoms): 91 to 195 s each on 16 vCPUs (AMD EPYC).", "rev-vdW-DF2 relaxation with a molecule's height held in our DFT code, with the learned potential PET-MAD choosing the steps, 2 runs (131 atoms): 226 to 544 s each on 16 vCPUs (AMD EPYC, Intel Xeon).", "a run of our DFT code that needed more memory (131 atoms): 724 s on 16 vCPUs (Intel Xeon).", "rev-vdW-DF2 single point on a slab in our DFT code, with a search for lower electronic states (131 atoms): 611 s on 32 vCPUs (AMD EPYC)."]}